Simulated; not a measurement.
{"formula": "ZnInVF6", "space_group": "C2", "property": "lattice thermal conductivity", "of": {"temperature_K": 300}, "method": {"name": "the phonons' Boltzmann equation with three-phonon, four-phonon and isotope scattering but none by spins, and wave-like tunnelling between branches, on forces from r²SCAN+U", "program": "The DFT code, phono3py 4.13 and FourPhonon 1.3, with our own scripts for the force constants", "known_error": "In our tests near 300 K, some in PBEsol, crystals that were too anharmonic for this method or had imaginary modes came out at 0.3 to 4 times the measured value."}, "notes": ["The crystal is taken as perfectly ordered, and any mixing of its elements on one kind of site, as in a solid solution, would usually lower the conductivity, and greatly if their masses differ widely.", "The forces are those of the ferromagnetic state that was calculated, at 0 K. Heat that the spins carry is left out, and so is their scattering of phonons. That scattering would lower the lattice's part, above all where the spins are disordered. In our test at 300 K, MnF₂, MnO and MnTe, and NiO and Fe₂O₃ with a U, came out at 0.7 to 1.4 times their measured conductivities, but Cr₂O₃ at 3.4 times.", "An element's sites are numbered in the order in which the structure lists them.", "Wavevectors q are in the reciprocal axes of the conventional cell. After ≡ comes the shortest equivalent one.", "The remaining notes are on the crystal's structure and ground state.", "In our tests on five chlorides and bromides, the gap in r²SCAN with a U was up to 1.5 eV too narrow. We have tested no fluoride, whose gap may be several eV too narrow.", "r²SCAN+U can choose the wrong magnetic order, or give one to a crystal that really has none.", "With a U, an order of the d orbitals can distort a crystal far more than it really does."], "caution": "Some of these results are doubtful; see the notes after them.", "structure": {"cell": {"a": 5.393, "b": 9.181, "c": 5.9, "beta": 90.64}, "sites": [["Zn", "2a", 0, 0, 0], ["In", "2b", 0, 0.6768, 0.5], ["V", "2a", 0, 0.3373, 0], ["F", "4c", 0.1194, 0.1741, 0.1834], ["F", "4c", 0.182, 0.4732, 0.1853], ["F", "4c", 0.1958, 0.8531, 0.184]], "relaxed_in": "r²SCAN+U (U = 1 eV on V)", "starting_structure": "a calculated one from the Alexandria database"}, "values": {"conductivity_W_per_m_K": null}, "ground_state": {"method": "r²SCAN+U", "program": "dft", "energy_above_hull_meV_per_atom": 49, "magnetic_order": "ferromagnetic", "kind_of_order_is_decided_in_this_method": false}, "notes_on_the_results": {"notes": ["The conductivity isn't settled, since at 300 K the calculated widths of its phonons are on average 12.1% of their frequencies, and we trust this perturbation theory only up to 8%. Without four-phonon scattering, whose calculated rates are unsure once they are so high, the mean width would be 7.2%. The fitted force constants give no imaginary phonon.", "The solution itself came to 0.81 W/(m K), as a mean over directions. That and the figures below may be far off, and count as no values. In our tests, crystals that were too anharmonic mostly came out at 0.4 to 0.9 times their measured conductivities, but CuI at 4 times. The force constants were fitted to the forces in 158 randomly displaced supercells, with Born charges found by perturbation theory with PBEsol+U, on the crystal as relaxed in that, with a U of 2.4 eV on V.", "By direction, the solution came to 1.07 W/(m K) along a, 0.95 along b and 0.41 along c.", "The heat capacity is 2.22 MJ/(m³ K). In displacements as large as classical thermal motion's, the cubic forces are 24% of the harmonic ones. The strongest bonds set that figure, which says little of a loosely held atom. Over all the modes, most of which carry little heat, the phonons' widths are on average 12.1% of their frequencies, and would be 7.2% without four-phonon scattering. Four-phonon collisions make 31% of the scattering of those that carry the heat.", "Half of the heat is carried by phonons below 86 cm⁻¹, and nine tenths below 267, in a spectrum that reaches 563 and whose widest gap runs from 415 to 446. Half is carried by free paths of over 0.97 nm, in modes that hold 6.1% of the heat capacity. Half is carried by phonons that are faster than 1.7 km/s, and half by those that live longer than 0.48 ps. These medians follow whichever modes still carry the heat, so more scattering can raise them. Those figures are of the mean over directions. In the worst one, half of the heat is carried by modes that hold 0.96% of the heat capacity, and the carriers' velocities have a median component that way of 0.97 km/s, and their lifetimes a median of 1.3 ps. In the best, those are 3.6%, 1.5 km/s and 0.47 ps.", "By frequency, in steps of 50 cm⁻¹ from zero, the shares of the heat are 37, 17, 13, 19, 3, 3, 2 and 1%, with 5% above 400. By branch, counted from the lowest at each wavevector, the first 6 carry 12, 15, 10, 3, 4 and 8%, and the other 21 together 47%.", "These are the 8 modes with the largest shares of the heat on this mesh of 990 wavevectors, each with its number of equivalent wavevectors, its frequency, speed and lifetime, and their joint share: branch 2 at q = (1/11, 0, 0), ×2, 11 cm⁻¹, 1.9 km/s, 26 ps, 2.0%; branch 3 at q = (0, 1/5, 0), ×2, 31 cm⁻¹, 4.0 km/s, 3.7 ps, 1.8%; branch 3 at q = (1/11, 0, 0), ×2, 24 cm⁻¹, 4.1 km/s, 4.2 ps, 1.5%; branch 1 at q = (0, 1/5, 1/9), ×4, 14 cm⁻¹, 2.0 km/s, 7.0 ps, 1.4%; branch 3 at q = (1/11, 1/5, 0), ×4, 38 cm⁻¹, 3.6 km/s, 2.2 ps, 1.3%; branch 2 at q = (1/11, 1/5, 0), ×4, 18 cm⁻¹, 1.9 km/s, 6.4 ps, 1.2%; branch 2 at q = (0, 1/5, 0), ×2, 14 cm⁻¹, 1.9 km/s, 6.6 ps, 0.7%; branch 2 at q = (0, 1/5, 1/9), ×4, 17 cm⁻¹, 1.6 km/s, 6.2 ps, 0.7%. The modes nearest Γ also stand for the longer waves that the mesh misses, so their shares, and those of the lowest frequencies, depend on the mesh. The four-phonon rates are sampled at random, so the lifetime and share of a mode that is scattered mostly that way can be far off.", "It would be 31% higher without four-phonon scattering, the same with one isotope of each element, and the same by relaxation times. Tunnelling between modes gives 51% of it, or 0.41 W/(m K), which is left out of the shares of the heat above. Our own correction for the longest sound waves, which phono3py's mesh samples poorly, gives 3% of the conductivity. In grains of 100 nm, whose walls scatter every phonon, it is 0.79 W/(m K), or 98% as much. That includes 0.41 W/(m K) of tunnelling, which was calculated again with the walls' scattering added to the modes' widths. Of the heat in those grains, tunnelling aside, half is carried below 91 cm⁻¹ and nine tenths below 271, and the lowest three branches carry 34%. With tunnelling, the conductivity within such a grain is 1.05 W/(m K) along a, 0.94 along b and 0.40 along c. Tunnelling isn't calculated again for the mean values without four-phonon scattering and with one isotope of each element, but is held at 0.41 W/(m K).", "By the fitted force constants, the lowest optical mode at Γ is 48 cm⁻¹, moving the atoms mostly along a, with 65% of its kinetic energy on In and 22% on F; and the lowest mode of the waves that double the cell, at the zone-boundary point q = (1, 0, 0) ≡ (0, 1, 0), is 29 cm⁻¹, with 76% of its kinetic energy on In and 21% on F (14% on F2). Under 40 cm⁻¹ the fit can be off by tens of cm⁻¹, and can hide a weak instability. A mode can be low because its atoms are heavy, so these shares needn't show which atom is held most loosely.", "At 300 K its phonons are strongly damped. Heat then also shifts their frequencies, which is left out, and can change the value by a third or more.", "In its harmonic spectrum, by frozen waves, a mode at Γ or on the zone's boundary is too soft, beside the calculation's noise, to be sure of its frequency or that it's real.", "The remaining notes are on the crystal's structure and ground state.", "The crystal's relaxation began in space group P312 with 9 atoms in the primitive cell, and didn't keep that symmetry.", "The magnetic order is undecided, since the lowest states are too close to rank with confidence.", "The gap depends on the order: in r²SCAN+U and on the same k-points, another state, with opposed spins and no net moment, has a gap that is 0.13 eV wider."]}, "run_times": {"this_property": ["Drawing of randomly displaced supercells: 1 s on 4 vCPUs (AMD EPYC).", "r²SCAN+U single point, 158 runs (spin-polarised): from 15 s (36 atoms, 2×2×2 k-mesh) to 2.5 min (45 atoms, 20 k-points) on 16 vCPUs, summing to 1.9 h.", "r²SCAN+U single point, 4 runs (27 atoms, spin-polarised): from 42 s (2×2×2 k-mesh) to 48 s (9 k-points) on 4 vCPUs (AMD EPYC), summing to 3.0 min.", "PBEsol+U single point, 4 runs (9 atoms, spin-polarised): from 8 s (32 k-points, light settings) to 15 s (60 k-points) on 4 vCPUs (AMD EPYC), summing to 43 s.", "PBEsol+U search for the lowest filling of the orbitals, 2 runs (9 atoms, 3×3×3 k-mesh, spin-polarised, light settings): 8 to 23 s each on 4 vCPUs (AMD EPYC).", "PBEsol+U relaxation (9 atoms, 60 k-points, spin-polarised, 8 steps): 43 s on 4 vCPUs (AMD EPYC).", "PBEsol+U relaxation (9 atoms, 256 k-points, spin-polarised, 2 steps): 17 s on 16 vCPUs (AMD EPYC).", "PBEsol+U single point with band energies (9 atoms, 256 k-points, bands at 136 k-points, spin-polarised): 17 s on 16 vCPUs (AMD EPYC).", "PBEsol+U single point with band energies, 2 runs (9 atoms, 256 k-points, spin-polarised): 32 s (bands at 35 k-points) and 37 s (bands at 46 k-points) on 4 vCPUs (AMD EPYC).", "PBEsol+U DFPT permittivity and Born charges with their ground state (9 atoms, 5×5×5 k-mesh, 6×6×6 k-mesh for the field's response in a reduced basis, 8×8×8 k-mesh for the sum of the electric susceptibility, spin-polarised): 2.2 min on 16 vCPUs (AMD EPYC).", "phono3py and FourPhonon, phonon Boltzmann transport with three-phonon scattering and randomly sampled four-phonon processes, after a fit of force constants to given forces (9 atoms, 990 three-phonon q-points): 7.2 min on 16 vCPUs (AMD EPYC).", "Together these used 33 vCPU-hours."]}}